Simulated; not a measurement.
{"formula": "Cu2MoS4", "space_group": "P-42m", "property": "point defect", "of": {"defect": "Mo vacancy"}, "method": {"name": "HSE06 supercell at one k-point, with the atoms held where r²SCAN+rVV10 left them after a search in PBEsol, and corrected for its size", "program": "VASP 6.6.1, with our DFT code for the band gap and the permittivities, and pydefect 0.10.1 for the correction"}, "notes": ["Charges from +2 to −6 were calculated, in a supercell of 56 atoms whose images lie 10.7 Å apart. There, at one mean-value k-point, away from Γ, VASP relaxed 52 defect structures with PBEsol, and then, with r²SCAN+rVV10, the best at each charge that the defect held. A relaxation stops, often at its first step in the second functional, once it is predicted to gain under 4 meV more in the first or 8 meV in the second, and that gain is counted. One that runs out of steps may have up to 50 meV left. The size correction (after Kumagai and Oba) uses a static permittivity of 5.0 to 7.7 by axis.", "At a charge of −4 or above, the vacancy's holes can bond the anions around it in many ways. So further starting structures brought those anions together, or moved one towards the empty site. The most promising new structures, if any, were also relaxed in r²SCAN+rVV10, and count where it finds them clearly lower. A still lower one isn't ruled out.", "The remaining notes are on the crystal's structure and ground state.", "r²SCAN+rVV10 puts Cu's and Ag's filled d levels too high, so such a compound's gap is typically 0.6 to 1.1 eV too narrow, and can close."], "caution": "Some of these results are doubtful; see the notes after them.", "structure": {"cell": {"a": 5.36, "c": 5.166}, "sites": [["Cu", "2e", 0.5, 0, 0], ["Mo", "1a", 0, 0, 0], ["S", "4n", 0.2404, 0.2404, 0.2494]], "relaxed_in": "r²SCAN+rVV10", "starting_structure": "a calculated one from the Alexandria database"}, "values": {"host_band_gap_eV": 1.83, "stable_charges": [0], "transition_levels": []}, "ground_state": {"method": "r²SCAN+rVV10", "program": "our DFT code", "energy_above_hull_meV_per_atom": 75, "magnetic_order": "none"}, "notes_on_the_results": {"notes": ["VASP then ran HSE06 on five of the defect's structures and on the perfect cell, with the atoms held. Those are the states that were stable in r²SCAN or might become so, and the hybrid hasn't tested any other charge. The valence-band top is the perfect cell's highest level, moved by r²SCAN's step from its k-point to the true top, and the gap of 1.8 eV is HSE06's by our DFT code.", "The defect is neutral at every Fermi level, with no level found in the gap. No positive state was found to be stable in the gap (though the crossing (+1/0) lies only 0.05 eV inside the valence band). No negative state was found to be stable in the gap (though the crossing (0/−1) lies only 0.36 eV inside the conduction band).", "Counting from the valence-band top, the study from r²SCAN+rVV10's energies, in the same gap, has (+1/0) at 0.30 eV; (0/−1) at 1.66 eV.", "At a charge of 0, one S atom nearby moves 2.2 Å, into the empty site, and then has 3 S at 2.08 Å.", "At a charge of 0 it has in effect become S on Mo's site beside a vacancy of S. No barrier to that change was calculated, so a plain vacancy may persist, with other levels. Only the nearest neighbours are listed, so longer bonds may be left out.", "The remaining notes are on the crystal's structure and ground state.", "Another structure of this formula, one built by analogy with a form of Cu₂WS₄, in space group I-42m, lies 7 meV per atom below the crystal."], "on_the_method": {"known_error": "This sort of defect wasn't checked systematically, but donors' levels deeper than 0.1 eV were 0.3 eV from measured ones on average, and anion vacancies' 0.5 eV."}}, "run_times": {"this_property": ["Our DFT code, r²SCAN single point, 2 runs (7 atoms): 6 s (54 k-points) and 12 s (250 k-points) on 4 vCPUs (AMD EPYC).", "Our DFT code, r²SCAN single point with band energies, 2 runs (7 atoms, 54 k-points): 8 s (bands at 62 k-points) and 10 s (bands at 24 k-points) on 4 vCPUs (AMD EPYC).", "Our DFT code, HSE06 single point with band energies (7 atoms, 108 k-points, bands at 7 k-points): 61 s on 16 vCPUs (AMD EPYC).", "Our DFT code, r²SCAN single point with band energies (7 atoms, 128 k-points, bands at 4 k-points): 7 s on 4 vCPUs (Intel Xeon).", "Our DFT code, r²SCAN DFPT Γ-point phonons, permittivity and Born charges with their ground state (7 atoms, 96 k-points, further k-points of its own for the field's response): 15 s on 16 vCPUs (AMD EPYC).", "pydefect, finite-size charge corrections, 61 runs: 2 to 4 s each on 4 vCPUs (AMD EPYC), summing to 2.8 min.", "Its runs, timed or not, include those on the perfect crystal, and the semilocal search for the defect's structures."]}}